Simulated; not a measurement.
{"formula": "Ra4Mn3AmO12", "space_group": "R-3m", "property": "refractive index and optical absorption", "method": {"name": "r²SCAN+U by independent particles, moved to HSE06's gap, without excitons, local fields, phonons or spin–orbit coupling", "program": "dft", "known_error": "We have no test on magnets, and in our tests on 54 other crystals with direct gaps over 1.2 eV, it missed the refractive index measured below the gap by 3% on average."}, "notes": ["Spin–orbit coupling, which is left out, splits a partly filled f shell, and may change the gap and this spectrum markedly.", "The onsets share the error of HSE06's gap. We have no test on such magnets, and in our tests on four magnetic dioxides of actinides HSE06 missed the measured gap by 0.3 eV on average.", "The remaining notes are on the crystal's structure and ground state.", "Nearly all the compounds of Am and Ra from which the hull is built are copies of like elements' compounds, so a missing competing phase is likelier than usual.", "A partly filled 5f shell has several states in r²SCAN, and a calculation can end in one that is up to 0.1 eV per atom above the lowest, with another gap and another ranking of the magnetic orders. In our tests against measurement, r²SCAN bound trivalent americium too weakly, by about 0.8 eV for each Am atom, and tetravalent by 0.4. So it can make americium divalent where it really isn't.", "The ground state's moments on americium are the spins alone, without the orbital moments that spin–orbit coupling brings. In trivalent americium, the usual kind, the orbital moment cancels the spin, so americium may really have no moment.", "r²SCAN puts the filled 5f levels of americium too high and the empty ones too low, so the real gap may be much wider than r²SCAN's, as it was by 1.5 to 2 eV in our tests of three dioxides.", "With spin–orbit coupling a gap in r²SCAN+U is usually too narrow, so it needn't be nearer the real one than the gap without.", "r²SCAN+U can choose the wrong magnetic order, or give one to a crystal that really has none."], "caution": "Some of these results are doubtful; see the notes after them.", "values": {"refractive_index_at_long_wavelengths": 2.24, "electronic_permittivity": 5.01, "refractive_index_at_589_nm": 2.34, "refractive_index_at_589_nm_by_polarisation": {"across c": 2.31, "along c": 2.41}, "birefringence_at_long_wavelengths": 0.135, "birefringence_at_589_nm": 0.191, "abbe_number": 14, "onset_of_direct_absorption_at_1_per_μm_eV": 2.94, "onset_above_band_gap_eV": 0.14, "onset_of_direct_absorption_at_10_per_μm_eV": 3.58, "direct_absorption_at_589_nm_per_μm": 0, "efficiency_of_an_ideal_solar_cell_0.5_μm_thick_by_direct_absorption_percent": 3.1}, "structure": {"cell": {"a": 5.915, "c": 28.721}, "sites": [["Ra", "6c", 0, 0, 0.2158], ["Ra", "6c", 0, 0, 0.3693], ["Mn", "3a", 0, 0, 0], ["Mn", "6c", 0, 0, 0.0877], ["Am", "3b", 0, 0, 0.5], ["O", "18h", 0.1427, 0.8573, 0.9575], ["O", "18h", 0.1565, 0.8435, 0.1231]], "relaxed_in": "r²SCAN+U (U = 1.7 eV on Mn)", "starting_structure": "a guess, made by putting other elements into another crystal's structure, with its cell estimated from like compounds, by learned potentials and a fit to DFT's volumes"}, "ground_state": {"method": "r²SCAN+U", "program": "dft", "energy_above_hull_meV_per_atom": 0, "magnetic_order": "antiferromagnetic"}, "notes_on_the_results": {"notes": ["Every transition is moved up by 1.60 eV, which makes the least direct gap 2.80 eV, as in HSE06. That is also its band gap.", "The transition across r²SCAN+U's least direct gap is forbidden or nearly so: its Kane energy 2|p|²/m is under 0.01 eV. The first transition at that point whose mean Kane energy is 1 eV or more lies 3.06 eV higher.", "Some polarisation reaches 1 per μm at 2.87 eV, but from 3.17 to 3.50 eV none does, and only at 3.63 eV do they all. By axis, it is first reached at 2.90 eV across c and 3.54 eV along c. In between, the strongest absorption falls back to 0.05 per μm, at 3.26 eV.", "Up to 10 eV, the mean ε₂, smoothed by 0.1 eV, has peaks of 5.4 at 3.7 eV, 4.3 at 5.1 eV, 5.4 at 6.6 eV and 3.6 at 8.5 eV.", "Sunlight (AM1.5G) offers 3.1 mA/cm² above the band gap of 2.80 eV, of which a film 500 nm thick on a mirror, with no reflection at its front, absorbs 1.4. With only the radiative loss of a perfect absorber with that gap, a film's efficiency would be 3.1%. That is as uncertain as the absorption near the edge.", "The shift exceeds the gap that it corrects, so the strength of the absorption near the edge is uncertain. Where that absorption is strong, the index is uncertain too, even at long wavelengths. In a magnet one shift for all transitions is crude, and those within an ion's own shell, which colour many such crystals, are missing. Its magnetic order, with its orbitals, has less symmetry than the given structure, and so adds to any difference between polarisations. Domains, or warmth, would average that part out. With Am, spin–orbit coupling could lower the edge by anything from almost nothing to about 1.2 eV, and no value from this spectrum is corrected for that. If p, d or f levels of Am form a band edge, spin–orbit coupling mixes them, which can brighten a weak or forbidden transition, though not one that parity forbids, and can shrink the spread between polarisations. r²SCAN+U misplaces the f levels of Am, so the transitions from or to them are unreliable.", "The order of its spins splits polarisations that the given structure makes alike, so the spread of the onsets is unsure, and the birefringence may owe something to that order.", "A weaker band lies below the main absorption, and the onset at 1 per μm may be either's.", "The remaining notes are on the crystal's structure and ground state.", "In its magnetic order, a distortion strains the crystal by up to 0.5% and shifts atoms by up to 0.03 Å, which is averaged out in the structure that is given.", "The ground state's band edges weren't searched for again with spin–orbit coupling, so its gap with that may be too wide."]}, "run_times": {"this_property": ["HSE06 single point with band energies, 2 runs (40 atoms, 9 k-points, bands at 3 k-points, spin-polarised): 17 to 20 min each on 32 vCPUs (Intel Xeon).", "PBEsol+U single point, 2 runs (40 atoms, 9 k-points, spin-polarised): 56 to 58 s each on 4 vCPUs (Intel Xeon).", "PBEsol+U search for the lowest filling of the orbitals (40 atoms, 9 k-points, spin-polarised, light settings): 2.5 min on 16 vCPUs (Intel Xeon).", "r²SCAN+U single point with independent-particle optics, 2 runs (40 atoms, 80 k-points, spin-polarised): 3.7 min (1 k-point for the optics, 146 empty bands) and 1.9 h (217 empty bands, k·p interpolation between the k-points) on 16 vCPUs (Intel Xeon).", "Together these used 51 vCPU-hours."]}}